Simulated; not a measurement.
{"material": "amorphous Ge₁₅Se₄₅Te₄₀", "nominal_atomic_percent": {"Ge": 15.0, "Se": 45.0, "Te": 40.0}, "how_its_cells_were_made": "A learned potential (a NEP) cooled 6 melts of about 100 atoms (starting temperature 1200 K) at 0.7 K/ps, under 0.3 GPa, and another, PET-MAD, annealed them. VASP, in r²SCAN+rVV10 without spin, then relaxed each glass's atoms and volume at 0 K. The melts were cooled under a load, which was chosen to bring six trial glasses near their measured densities. So fast a quench leaves more disorder than a real glass has, and the composition may really crystallise or unmix.", "cells": 6, "density": {"method": "The volume that VASP's r²SCAN+rVV10 gave after the learned potential's quench.", "known_error": "It was about 4% under the measured density in 32 chalcogenide glasses and films.", "g_per_cm3": 4.9}, "thermal_conductivity": {"method": "Calculated by the harmonic theory of Allen and Feldman, in r²SCAN+rVV10 without spin, by our plane-wave PAW DFT code. That relaxed each cell's atoms again at its volume, to 0.003 eV/Å, and found its force constants by perturbation theory, at 300 eV and Γ. They were interpolated to 4×4×4 wavevectors, with the long-ranged forces of the Born charges. Those forces are left out in cells 1, 2, 4 and 6, where the filled and empty levels at that k-point, which may be a defect's, lie within 0.5 eV, and the levels there are smeared by 0.05 eV. A mode's diffusivity sums its couplings to the others by the heat flux, and we gave that sum's delta function a Gaussian's standard deviation of 0.31 to 0.32 meV, which is four spacings of the lower half of the modes. The modes have Bose–Einstein statistics, and the structure is frozen at every temperature. Anharmonicity, the long free paths of sound waves, any electrons' heat and a film's interfaces are left out.", "known_error": "It usually reads low, and it failed its check on changes. For about 35 chalcogenide glasses and films at room temperature, it gave a median of about 0.75 of the measured value, and 0.6 to 1.15 for eight in ten. Most bulk selenides read about 0.7, as did Ge₂Sb₂Te₅, the best-measured film, while one laboratory's films and two Te-rich glasses mostly read high. It followed the changes among bulk Ge–Ga–Se glasses, but among like tellurides it did worse than assuming none. Other temperatures are unchecked, and many such glasses soften or crystallise below 600 K.", "numerical_tests": "In tests on about ten chalcogenide cells, another k-point moved the value at 300 K by up to 4%, and the recommended 500 eV by about 1% at most. Leaving out the Born charges' forces lowered it by 2 to 6%. VASP's force constants, with our own sum, gave 7% more in one cell. Twice the atoms moved GeSe₂'s by −1 ± 3%.", "cautions": ["Some of these results are doubtful; see the notes after them."], "at_300_k_w_per_m_k": 0.128, "its_standard_error_over_the_cells": 0.003, "by_cell_at_300_k_w_per_m_k": {"1": 0.123, "2": 0.123, "3": 0.118, "4": 0.14, "5": 0.129, "6": 0.134}, "thermal_diffusivity_at_300_k_mm2_per_s": 0.106, "by_temperature_w_per_m_k": {"100 K": 0.12, "150 K": 0.125, "200 K": 0.126, "250 K": 0.127, "300 K": 0.128, "400 K": 0.128, "500 K": 0.129, "600 K": 0.129}, "notes_on_the_results": {"cautions": ["In cells 1, 2, 4 and 5, some interpolated modes away from Γ are imaginary, and are left out."]}}, "minimum_thermal_conductivity": {"method": "Cahill and Pohl's formula, for comparison, with the speeds of sound from Voigt's averages of VASP's r²SCAN+rVV10 elastic constants. For those a learned potential proposed how the ions follow a strain.", "known_error": "It reads high. For about 35 chalcogenides, the value at 300 K was a median 1.3 times the measured one, and 1.1 to 2.1 for eight in ten. Such cells' Young's moduli average about 14% under the measured ones, so the speeds are probably a little low.", "longitudinal_and_transverse_speeds_km_per_s": [2.09, 1.12], "at_300_k_w_per_m_k": 0.23, "at_high_temperature_w_per_m_k": 0.23}, "thermodynamics": {"method": "Our harmonic sums over the same r²SCAN+rVV10 modes of our DFT code, at constant volume.", "known_error": "They weren't checked against measurements. They leave out anharmonicity, expansion, the glass transition and the configurational entropy.", "heat_capacity_j_per_g_k": {"100 K": 0.192, "150 K": 0.221, "200 K": 0.234, "250 K": 0.241, "300 K": 0.246, "400 K": 0.25, "500 K": 0.252, "600 K": 0.253}, "vibrational_entropy_at_300_k_j_per_k_and_mole_of_atoms": 45.5, "zero_point_energy_mev_per_atom": 22.8}, "vibrations": {"method": "Our sums over the same harmonic r²SCAN+rVV10 modes and Allen–Feldman diffusivities of our DFT code, with the cells pooled. A participation ratio is 1 where all atoms share a mode's energy equally.", "known_error": "They weren't checked against measurements. In four cells of various glasses, VASP's wavenumbers agreed within about 5 cm⁻¹ (root mean square). So small a cell describes the lowest band poorly, and overstates a localised mode's participation ratio.", "columns": ["per cent of the modes", "their mean diffusivity in mm²/s", "per cent of the conductivity at 300 K", "their mean participation ratio at Γ", "per cent of the infrared intensity at Γ, by the Born charges of cells 3 and 5"], "by_wavenumber_per_cm": {"0 to 20": [4.0, 0.405, 15.9, 0.33, 0.8], "20 to 40": [11.2, 0.25, 27.4, 0.44, 3.2], "40 to 60": [13.0, 0.176, 22.5, 0.44, 4.0], "60 to 80": [12.9, 0.132, 16.5, 0.43, 5.4], "80 to 100": [11.5, 0.09, 10.1, 0.37, 6.1], "100 to 120": [6.9, 0.046, 3.0, 0.27, 4.0], "120 to 140": [4.0, 0.026, 1.0, 0.16, 7.5], "140 to 160": [4.1, 0.015, 0.6, 0.08, 4.9], "160 to 180": [5.1, 0.012, 0.6, 0.09, 4.2], "180 to 200": [5.1, 0.011, 0.5, 0.09, 6.6], "200 to 220": [4.8, 0.007, 0.3, 0.06, 4.2], "220 to 240": [3.5, 0.005, 0.2, 0.05, 7.2], "240 to 260": [4.2, 0.016, 0.6, 0.09, 19.7], "260 to 280": [3.9, 0.013, 0.4, 0.1, 10.2], "280 to 300": [3.7, 0.012, 0.4, 0.09, 8.2], "300 to 320": [1.7, 0.006, 0.1, 0.08, 3.2], "320 to 340": [0.2, 0.001, 0.0, 0.04, 0.6]}}, "run_times": ["r²SCAN+rVV10 relaxation, perturbation theory and Allen–Feldman sums in our DFT code, 4 runs (100 atoms): 2,851 to 3,710 s each on 16 vCPUs (AMD EPYC).", "r²SCAN+rVV10 relaxation, perturbation theory with a field and Allen–Feldman sums in our DFT code, 2 runs (100 atoms): 2,721 to 3,171 s each on 16 vCPUs (AMD EPYC)."]}